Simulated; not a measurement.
{"formula": "La2Rh2Au3", "space_group": "C2/m", "property": "electric field gradients and quadrupole couplings", "method": {"name": "r²SCAN", "program": "dft", "known_error": "These runs use's own PAW data, which differ from the ground state's."}, "notes": ["The gradients are for atoms at rest. Vzz is the tensor's principal value of largest size. A coupling is the size of eQVzz/h, for the isotope's tabulated quadrupole moment Q (Stone, IAEA, INDC(NDS)-0833, 2021). A site's number counts its element's sites in the structure's order.", "Spin–orbit coupling is left out, which can move the gradients at and beside Au. In our tests it moved some heavy elements' by next to nothing, and Bi's in Bi₂Se₃ by over half."], "caution": "Some of these results are doubtful; see the notes after them.", "values": {"sites": {"La": {"Vzz_1e21_V_per_m2": 6.05, "asymmetry": 0.06, "isotope": "139La", "quadrupole_coupling_size_MHz": 30.1, "highest_NQR_line_MHz": 6.45}, "Rh": {"Vzz_1e21_V_per_m2": -14.0, "asymmetry": 0.89}, "Au1": {"Vzz_1e21_V_per_m2": -29.0, "asymmetry": 0.1, "Vzz_axis": "at 30° to its shortest bond (to Rh)", "isotope": "197Au", "quadrupole_coupling_size_MHz": 383, "highest_NQR_line_MHz": 192}, "Au2": {"Vzz_1e21_V_per_m2": 23.8, "asymmetry": 0.35, "Vzz_axis": "at 78° to its shortest bond (to Rh)", "isotope": "197Au", "quadrupole_coupling_size_MHz": 315, "highest_NQR_line_MHz": 161}}}, "structure": {"cell": {"a": 9.619, "b": 4.275, "c": 7.275, "beta": 97.34}, "sites": [["La", "4i", 0.3698, 0, 0.6756], ["Rh", "4i", 0.0894, 0, 0.6516], ["Au", "2a", 0, 0, 0], ["Au", "4i", 0.3133, 0, 0.1136]], "relaxed_in": "r²SCAN", "starting_structure": "a calculated one from the Alexandria database"}, "ground_state": {"method": "r²SCAN", "program": "dft", "energy_above_hull_meV_per_atom": 77, "magnetic_order": "none"}, "notes_on_the_results": {"notes": ["By Löwdin's projections in the DFT code, Au1's d orbitals hold 9.70 electrons, and dxy + dx²−y² − (dxz + dyz)/2 − dz² is 0.00, with z along the axis of Vzz; Au2's d orbitals hold 9.67 electrons, and dxy + dx²−y² − (dxz + dyz)/2 − dz² is 0.00, with z along the axis of Vzz. These counts move charge from anions to cations, so they compare only between sites with like neighbours, and to about 0.03 electron. A positive imbalance makes Vzz more positive, but uneven p orbitals, which aren't counted, often outweigh it.", "The gradient at Au1 and Au2 is less sure than the known error says. Those of linear gold(I) were 11 to 38% too small, and those of square-planar gold(III) up to 1.9 mm/s off, most of all where the measured one is near zero.", "At La and Rh, a coarser mesh of k-points may change the gradient by up to a quarter, or by 0.04 × 10²¹ V/m² where it is small.", "Where the asymmetry is near 1, Vzz's sign and axis say little."]}, "run_times": {"this_property": ["r²SCAN single point with electric field gradients (7 atoms, 2,916 k-points): 51 s on 16 vCPUs (Intel Xeon).", "r²SCAN single point with electric field gradients on a coarser k-mesh as a check (7 atoms, 1,470 k-points): 2.3 min on 4 vCPUs (Intel Xeon).", "r²SCAN single point (7 atoms, 588 k-points): 33 s on 4 vCPUs (AMD EPYC).", "Together these used 25 vCPU-minutes."]}}